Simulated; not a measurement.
{"formula": "MnIr5Al4", "space_group": "P4/mmm", "property": "Bader charges", "method": {"name": "r²SCAN, with Bader's analysis of the density", "program": "our DFT code", "known_error": "In our tests on over 100 crystals, our DFT code's and VASP's mean charges of an element differed by 0.01 e in the median, and by about 0.3 e at most, in perchlorates, where our DFT code's match a calculation with all the electrons."}, "notes": ["Sites are numbered by element in the order of the structure's list, and are given only where an element's atoms differ by 0.05 e or more.", "A Bader charge is not an oxidation state: in a salt it's usually smaller, and in an alloy it also counts how the atoms share the space.", "Our own script averages the atoms' charges, and gives any maximum of the density on a bond between two like atoms of a non-metal or metalloid to those atoms.", "Electrons between the atoms, as in an electride, count as an atom's unless the density has a maximum there.", "The values leave out spin–orbit coupling.", "The remaining notes are on the crystal's structure and ground state.", "r²SCAN can give a metal moments that are too large, or that the real one lacks, and can choose the wrong order."], "values": {"mean_charges_e": {"Mn": 0.96, "Ir": -2.02, "Al": 2.28}, "charges_of_unlike_sites_e": {"Ir1": -2.23, "Ir2": -1.73, "Ir3": -2.2}, "mean_basin_volumes_Å3": {"Mn": 9.5, "Ir": 21.9, "Al": 4.1}}, "structure": {"cell": {"a": 3.001, "c": 15.058}, "sites": [["Mn", "1a", 0, 0, 0], ["Ir", "1d", 0.5, 0.5, 0.5], ["Ir", "2h", 0.5, 0.5, 0.106], ["Ir", "2h", 0.5, 0.5, 0.3028], ["Al", "2g", 0, 0, 0.1995], ["Al", "2g", 0, 0, 0.4]], "relaxed_in": "r²SCAN", "starting_structure": "a calculated one from the Alexandria database"}, "ground_state": {"method": "r²SCAN", "program": "our DFT code", "energy_above_hull_meV_per_atom": 9, "magnetic_order": "antiferromagnetic"}, "run_times": {"this_property": ["Our DFT code, r²SCAN single point with Bader charges (20 atoms, 324 k-points, spin-polarised): 53 s on 16 vCPUs (AMD EPYC)."]}}